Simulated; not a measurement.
{"formula": "LiNbCl6", "space_group": "R-3", "property": "point defect", "of": {"defect": "interstitial Li"}, "method": {"name": "HSE06 supercell at one k-point, with the atoms held where r²SCAN+rVV10 left them after a search in PBEsol, and corrected for its size", "program": "VASP 6.6.1, with our DFT code for the band gap and the permittivities, and pydefect 0.10.1 for the correction"}, "notes": ["Charges from +1 to −1 were calculated, in a supercell of 48 atoms whose images lie 10.9 Å apart. There, at one mean-value k-point, away from Γ, VASP relaxed six defect structures with PBEsol, and then, with r²SCAN+rVV10, the best at each charge that the defect held. A relaxation stops, often at its first step in the second functional, once it is predicted to gain under 4 meV more in the first or 8 meV in the second, and that gain is counted. One that runs out of steps may have up to 50 meV left. The size correction (after Kumagai and Oba) uses a static permittivity of 13.7 to 18.7 by axis.", "Only its likeliest places were calculated, so a lower one may have been missed. Only the nearest neighbours are listed, so longer bonds may be left out.", "The remaining notes are on the crystal's structure and ground state.", "The gap of a halide in r²SCAN+rVV10 is typically 25 to 35% too narrow, by our tests."], "caution": "Some of these results are doubtful; see the notes after them.", "values": {"host_band_gap_eV": 3.13, "stable_charges": [1, 0], "further_charges_may_be_stable": true, "transition_levels": [{"charges": "+1/0", "above_valence_band_eV": 2.61, "below_conduction_band_eV": 0.52}]}, "structure": {"cell": {"a": 6.137, "c": 16.871}, "sites": [["Li", "3a", 0, 0, 0], ["Nb", "3b", 0, 0, 0.5], ["Cl", "18f", 0, 0.3153, 0.5805]], "relaxed_in": "r²SCAN+rVV10", "starting_structure": "a calculated one from the Alexandria database"}, "ground_state": {"method": "r²SCAN+rVV10", "program": "our DFT code", "energy_above_hull_meV_per_atom": 21, "magnetic_order": "none"}, "notes_on_the_results": {"notes": ["The perfect crystal gains by a distortion that a defect or a carrier set off in another calculation, so it is probably unstable at 0 K, and these numbers are for the undistorted form.", "VASP then ran HSE06 on two of the defect's structures and on the perfect cell, with the atoms held. Those are the states that were stable in r²SCAN or might become so, and the hybrid hasn't tested any other charge. The valence-band top is the perfect cell's highest level, moved by r²SCAN's step from its k-point to the true top, and the gap of 3.1 eV is HSE06's by our DFT code.", "As the Fermi level rises through the gap, the defect's charge goes from +1 to 0. (+1/0) lies 2.61 eV above the valence-band top and 0.52 eV below the conduction-band bottom. No negative state was found to be stable in the gap (but no starting structure put a second electron into the first one's distortion).", "Counting from the valence-band top, the study from r²SCAN+rVV10's energies, in the same gap, has (+1/0) at 2.42 eV. That study's energy at a charge of 0 isn't plain r²SCAN's, whose self-interaction tends to spread a carrier. The trapped electron's energy is taken from its orbital, as calculated in the same structure without that carrier.", "At a charge of +1, it has 6 Cl at 2.42 to 2.55 Å. At a charge of 0, with one unpaired electron and 91% of the atoms' spin on one Nb, it has 6 Cl at 2.38 to 2.62 Å.", "With self-interaction taken out, the study in r²SCAN traps an electron 0.71 eV from the conduction-band bottom, at a charge of 0. Methods can differ by half an eV or more on such a carrier, even on one structure.", "HSE06 often makes so wide a gap too narrow, by a few tenths of an eV or, in the widest, by over 2 eV, so levels may lie further from one edge or both than is given, and one just inside the true gap may be missed."], "on_the_method": {"known_error": "This sort of defect wasn't checked systematically, but donors' levels deeper than 0.1 eV were 0.3 eV from measured ones on average, and anion vacancies' 0.5 eV."}}, "run_times": {"this_property": ["Our DFT code, r²SCAN single point, 2 runs (8 atoms): 3 s (4×4×4 k-mesh) and 5 s (6×6×6 k-mesh) on 4 vCPUs (Intel Xeon).", "Our DFT code, r²SCAN single point with band energies, 4 runs (8 atoms): from 4 s (4×4×4 k-mesh, bands at 26 k-points) to 5 s (4×4×4 k-mesh, bands at 30 k-points) on 4 vCPUs (Intel Xeon), summing to 18 s.", "Our DFT code, HSE06 single point with band energies (8 atoms, 4×4×4 k-mesh, bands at 3 k-points): 22 s on 16 vCPUs (AMD EPYC).", "Our DFT code, r²SCAN DFPT Γ-point phonons, permittivity and Born charges with their ground state (8 atoms, 98 k-points, further k-points of its own for the field's response): 18 s on 16 vCPUs (AMD EPYC).", "pydefect, finite-size charge corrections, 11 runs: 2 to 3 s each on 4 vCPUs (AMD EPYC), summing to 24 s.", "Its runs, timed or not, include those on the perfect crystal, and the semilocal search for the defect's structures."]}}